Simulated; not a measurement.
{"title": "Mg dissolved in TaSi₂", "series": ["Guests in TaSi₂, between the sites", "Guests in TaSi₂, on the Si site", "Guests in TaSi₂, on the Ta site", "Mg in silicides, between the sites", "Mg in silicides, on a metal's site", "Mg in silicides, on a non-metal's site"], "method": "Plane-wave PAW DFT in our DFT code, in a neutral periodic cell of the ideal crystal, of fixed size, at 0 K, with no zero-point energy or spin–orbit coupling. The learned potential PET-OMat-S 1.0 proposed starting structures, and gives none of the values. r²SCAN relaxed them with quicker settings: a 2×2×2 k-mesh, a smearing of 0.2 eV, coarser grids, larger cores for a host's late metals, and plane waves that fade out around 390 eV. r²SCAN's energies are single points at those structures, on a 5×5×5 mesh (interpolated from a coarser one) with that cutoff at 390 eV and a search for lower electronic and magnetic states, and are extrapolated from a smearing of 0.1 eV to none. PBEsol, RPBE and optB86b-vdW gave single points on the coarse mesh, with spin only where r²SCAN has moments and with those structures stretched to each one's own lattice, and take r²SCAN's correction for the mesh. Tantalum has 13 valence electrons.", "definitions": "A solution energy is that of putting one guest atom in the crystal, and is positive where that costs energy. The guest comes from hexagonal close-packed Mg. A removed host atom goes to a reservoir at either of two limits. Each is where the host meets that pure element (body-centred cubic Ta; diamond-cubic Si) or, if that comes first, where the other element's vacancies cost nothing. Each method has its own limits, which are named as in r²SCAN. These are outer bounds, which ignore antisites, the host's other compounds and any that the guest would form. A relaxation volume is by how much the defect would swell the crystal at a fixed shape (which the bulk modulus also assumes), from the cell's pressure. The strain energy is roughly what that swelling would take off the solution energy, and hasn't been taken off. A route's highest saddle includes the making of any vacancy, and so is its activation energy in equilibrium, along its easiest direction. Routes and sites that aren't listed aren't compared, and may be lower.", "known_errors": "These solution energies haven't been checked against measurements. Interstitials' barriers in compounds haven't been checked against measurements. In compounds, activation energies were on average 51% off the measured ones, and 9 of 10 were too high. That misses our mark for the values. In tests, a final mesh 1.6 times as dense moved 9 solution energies by 0.03 eV on average (0.9% of their size, and 0.06 eV at most). Cells of twice the size moved 15 solution energies by 0.05 eV on average (1.4% of their size, and 0.19 eV at most). VASP in our DFT code's place moved 9 solution energies by 0.01 eV on average (0.3% of their size, and 0.03 eV at most).", "host": {"name": "TaSi₂", "structure": "CrSi₂ type", "space_group": "P6_222 (180)", "r²SCAN lattice constants, Å": [4.777, 4.777, 6.556], "r²SCAN bulk modulus, GPa": 196, "supercell": "162 sites, at least 13.11 Å from their images", "formation energy, eV per atom": {"r²SCAN": -0.46, "PBEsol": -0.58, "RPBE": -0.44, "optB86b-vdW": -0.45}, "r²SCAN mean Bader charges, e": {"Ta": 0.94, "Si": -0.47}, "r²SCAN chemical potentials, in eV from the pure elements'": {"Ta-rich": {"Ta": 0.0, "Si": -0.69}, "Si-rich": {"Ta": -1.38, "Si": 0.0}}}, "sites": {"on the Ta site": {"solution energy, eV": {"against pure Ta": {"r²SCAN": 2.79, "PBEsol": 2.64, "RPBE": 2.53, "optB86b-vdW": 2.49}, "Ta-rich": {"r²SCAN": 2.79, "PBEsol": 2.64, "RPBE": 2.53, "optB86b-vdW": 2.49}, "Si-rich": {"r²SCAN": 1.41, "PBEsol": 0.89, "RPBE": 1.2, "optB86b-vdW": 1.13}}, "agreement": "r²SCAN, PBEsol, RPBE and optB86b-vdW put its value against pure Ta from 2.49 to 2.79 eV, a spread of 11% of r²SCAN's value.", "in r²SCAN": {"guest's nearest atoms' distances, Å": {"Si": [2.61, 2.61, 2.61, 2.61, 2.73, 2.73, 2.73, 2.73, 2.88, 2.88], "Ta": [3.24, 3.24, 3.24, 3.24]}, "guest's Bader charge, e": 1.64, "guest's Bader volume, Å³": 4.9, "guest's moment, μB": 0.0, "relaxation volume, Å³": 3.0, "those distances in the perfect crystal, Å": {"Si": [2.6, 2.6, 2.6, 2.6, 2.72, 2.72, 2.72, 2.72, 2.83, 2.83], "Ta": [3.24, 3.24, 3.24, 3.24]}, "guest's distance from the site, Å": 0.0, "largest move of a host atom, Å": 0.07, "strain energy of the fixed cell, eV": 0.0, "atoms around the guest (x y z from it, Å)": "Si 1.20 0.67 2.22; Si -1.20 -0.67 2.22; Si -1.20 0.67 -2.22; Si 1.20 -0.67 -2.22; Si 2.40 -1.30 0.02; Si -2.40 1.30 0.02; Si 2.40 1.31 -0.01; Si -2.40 -1.31 -0.01; Si 0.00 2.88 0.00; Si 0.00 -2.88 0.00; Ta -1.18 -2.07 -2.19; Ta 1.18 2.07 -2.20; Ta -1.18 2.07 2.20; Ta 1.18 -2.07 2.20"}}, "on the Si site": {"solution energy, eV": {"against pure Si": {"r²SCAN": 1.25, "PBEsol": 1.5, "RPBE": 1.22, "optB86b-vdW": 1.19}, "Ta-rich": {"r²SCAN": 0.56, "PBEsol": 0.63, "RPBE": 0.56, "optB86b-vdW": 0.51}, "Si-rich": {"r²SCAN": 1.25, "PBEsol": 1.5, "RPBE": 1.22, "optB86b-vdW": 1.19}}, "agreement": "r²SCAN, PBEsol, RPBE and optB86b-vdW put its value against pure Si from 1.19 to 1.50 eV, a spread of 25% of r²SCAN's value.", "in r²SCAN": {"guest's nearest atoms' distances, Å": {"Si": [2.59, 2.59, 2.69, 2.75, 2.75, 3.13, 3.13, 3.23, 3.24], "Ta": [2.7, 2.7, 2.82, 2.82, 2.88]}, "guest's Bader charge, e": 1.56, "guest's Bader volume, Å³": 4.9, "guest's moment, μB": 0.0, "relaxation volume, Å³": 6.2, "those distances in the perfect crystal, Å": {"Si": [2.55, 2.55, 2.62, 2.83, 2.83, 3.15, 3.15], "Ta": [2.6, 2.6, 2.72, 2.72, 2.83]}, "guest's distance from the site, Å": 0.05, "largest move of a host atom, Å": 0.12, "strain energy of the fixed cell, eV": 0.01, "atoms around the guest (x y z from it, Å)": "Si -1.20 0.64 2.20; Si -0.05 -1.35 -2.20; Si -2.33 -1.35 0.00; Ta 0.01 1.44 -2.29; Ta 1.25 -0.71 2.29; Si 0.08 2.75 -0.02; Si 2.42 -1.31 0.02; Ta -2.43 1.42 0.01; Ta 0.01 -2.82 -0.01; Ta 2.49 1.44 0.00; Si -1.16 -1.96 2.15; Si -2.28 -0.02 -2.15; Si 2.40 -0.01 -2.16; Si 1.19 2.09 2.17"}}, "added, as an interstitial": {"solution energy, eV": {"r²SCAN": 5.23, "PBEsol": 5.34, "RPBE": 5.11, "optB86b-vdW": 5.03}, "agreement": "r²SCAN, PBEsol, RPBE and optB86b-vdW put it from 5.03 to 5.34 eV, a spread of 6% of r²SCAN's value.", "in r²SCAN": {"form": "The guest is on a site of Si, 0.48 Å from its centre. An atom of Si (2.3 Å from the guest) lies off the sites, 2.2 Å from an atom of Si.", "guest's nearest atoms' distances, Å": {"Si": [2.31, 2.54, 2.6, 2.69, 2.85], "Ta": [2.55, 2.61, 2.79, 2.93]}, "guest's moment, μB": 0.0, "relaxation volume, Å³": 22.9, "atoms around the guest (x y z from it, Å)": "Si 1.60 -0.93 -1.38; Si 0.42 -1.50 2.01; Ta 0.37 1.37 2.12; Si -2.15 -1.43 -0.26; Ta -2.21 1.38 -0.23; Si 0.26 2.68 -0.19; Ta -0.87 -0.86 -2.50; Si -2.07 -0.10 1.95; Ta 0.33 -2.90 -0.22; Ta 2.78 1.27 -0.21; Si -0.85 1.99 -2.39; Si 1.74 0.88 -2.63; Si 2.61 -0.08 2.02; Si 3.17 -1.38 0.09", "strain energy of the fixed cell, eV": 0.14}}}, "compared": {"Ta-rich": {"lowest of these sites": {"r²SCAN": "Si site", "PBEsol": "Si site", "RPBE": "Si site", "optB86b-vdW": "Si site"}, "each route's highest saddle over the guest on its lowest site, eV": {"as an interstitial": {"r²SCAN": 5.77, "PBEsol": 5.72, "RPBE": 5.54, "optB86b-vdW": 5.56}, "by Si vacancies": {"r²SCAN": 2.25, "PBEsol": 2.33, "RPBE": 1.98, "optB86b-vdW": 2.1}}, "lowest of these routes": {"r²SCAN": "by Si vacancies", "PBEsol": "by Si vacancies", "RPBE": "by Si vacancies", "optB86b-vdW": "by Si vacancies"}}, "Si-rich": {"lowest of these sites": {"r²SCAN": "Si site", "PBEsol": "Ta site", "RPBE": "Ta site", "optB86b-vdW": "Ta site"}, "each route's highest saddle over the guest on its lowest site, eV": {"as an interstitial": {"r²SCAN": 5.08, "PBEsol": 5.45, "RPBE": 4.9, "optB86b-vdW": 4.93}, "by Si vacancies": {"r²SCAN": 2.94, "PBEsol": 3.81, "RPBE": 2.67, "optB86b-vdW": 2.84}}, "lowest of these routes": {"r²SCAN": "by Si vacancies", "PBEsol": "by Si vacancies", "RPBE": "by Si vacancies", "optB86b-vdW": "by Si vacancies"}}}, "run_times": ["r²SCAN relaxation of the perfect supercell, in our DFT code (162 atoms): 145 s on 16 vCPUs (AMD EPYC).", "r²SCAN single points at the full cutoff, on the fine mesh with a search for lower electronic states, and on the coarse mesh, in our DFT code, 6 runs (162 to 163 atoms): 303 to 793 s each on 32 vCPUs (AMD EPYC, Intel Xeon).", "single points in PBEsol, RPBE, optB86b-vdW, in our DFT code, 4 runs (162 to 163 atoms): 196 to 1,776 s each on 8 vCPUs (AMD EPYC, Intel Xeon).", "relaxations of a reference crystal or molecule in each functional, in our DFT code, 8 runs (1 to 9 atoms): 5 to 43 s each on 8 vCPUs (AMD EPYC).", "a search for single sites' forms with the learned potential PET-OMat-S 1.0, which only proposes structures, 2 runs (162 atoms): 48 to 65 s each on 4 vCPUs (AMD EPYC, Intel Xeon).", "r²SCAN relaxations of one site, in our DFT code, 2 runs (162 atoms): 127 to 250 s each on 8 vCPUs (AMD EPYC, Intel Xeon).", "a search for forms and paths with the learned potential PET-OMat-S 1.0, which only proposes structures, 2 runs (163 atoms): 989 to 1,217 s each on 8 vCPUs (AMD EPYC, Intel Xeon).", "a stretch of the search for the lowest path, which is many r²SCAN relaxations and elastic bands, in our DFT code, 2 runs (163 atoms): 1,921 to 3,214 s each on 16 vCPUs (AMD EPYC)."]}